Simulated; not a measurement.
{"formula": "CsLiRuCl6", "space_group": "P312", "property": "band gap", "method": {"name": "HSE06, without phonons or spin–orbit coupling", "program": "dft", "known_error": "In our one test on a magnet of a 4d or 5d metal HSE06's gap was about 2 eV wider than the measured one, and in 44 magnetic insulators of 3d metals it missed by 0.7 eV on average."}, "notes": ["The least direct gap is taken within one spin.", "HSE06's band edges were sought on its k-mesh, at points where the ground state's bands lie at or near their edges, and where its own levels pointed to a narrower gap. So a place that symmetry doesn't fix is usually taken from those bands, and is only rough.", "Coordinates of k are in the reciprocal axes of the conventional cell.", "The remaining notes are on the crystal's structure and ground state.", "r²SCAN+rVV10 can choose the wrong magnetic order, or give one to a crystal that really has none."], "caution": "The crystal's structure or ground state is in some doubt; see the notes after the results.", "structure": {"cell": {"a": 6.293, "c": 7.744}, "sites": [["Cs", "1a", 0, 0, 0], ["Li", "1d", "1/3", "2/3", 0.5], ["Ru", "1f", "2/3", "1/3", 0.5], ["Cl", "6l", 0.3757, 0.0206, 0.6749]], "relaxed_in": "r²SCAN+rVV10", "starting_structure": "a calculated one from the Alexandria database"}, "values": {"band_gap_eV": 1.76, "gap_type": "indirect", "valence_top_at": "near k = (0.33, 0.33, 0.48)", "conduction_bottom_at": "M", "least_direct_gap_eV": 1.82, "least_direct_gap_at": "M"}, "ground_state": {"method": "r²SCAN+rVV10", "program": "dft", "energy_above_hull_meV_per_atom": 68, "band_gap_eV": 0.4, "magnetic_order": "ferromagnetic", "kind_of_order_is_decided_in_this_method": false}, "notes_on_the_results": {"notes": ["Both edges belong to the minority spin.", "The remaining notes are on the crystal's structure and ground state.", "The magnetic order is undecided, since the lowest states are too close to rank with confidence.", "The ground state leaves out spin–orbit coupling, which is strong on Ru, and can change or remove the moments, and with them the order and any gap."]}, "run_times": {"this_property": ["HSE06 single point with band energies (9 atoms, 48 k-points, bands at 4 k-points, spin-polarised): 54 s on 16 vCPUs (Intel Xeon)."]}}